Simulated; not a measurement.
{"formula": "Li2AgGe", "space_group": "R-3m", "property": "optical response and colour of a metal", "method": {"name": "r²SCAN", "program": "dft", "known_error": "In our tests on 21 metals, its reflectance near 633 nm missed the measured one by 4 percentage points in the median, but by 19 to 28 in copper, TiN and AuAl₂, and in an earlier test by 38 in VN."}, "notes": ["The spectrum is that of independent particles, without local fields or spin–orbit coupling. The free electrons' damping isn't calculated, but taken as 0.1 eV. The transitions between bands are smeared by 0.1 eV, and their lifetimes, which would smooth peaks and dips, are left out.", "A reflectance is a flat surface's at normal incidence, and the colour is that of its mirror reflection in daylight. They and ε are means over polarisations. The film is free-standing and has that mean ε, and the sunlight is AM1.5G. The sphere is far smaller than the wavelength, and a value for a range is a mean over photon energy. The dip is the lowest clear local minimum from 390 to 750 nm, and its place is only rough.", "r²SCAN puts the filled d bands of Ag too high, so any transitions from them begin too low, in a true metal by some tenths of an eV.", "The lowest plasmon is taken as the first energy at which ε₁ rises through zero with an ε₂ under 2, or under 5 if that zero is sharp. The strongest peak of energy loss can lie far higher. Over 8 eV ε₁ often grazes zero, so the plasmon can be many eV wide, and another zero could have counted. Its energy hasn't been tested against measurement."], "caution": "The crystal's structure or ground state is in some doubt; see the notes after the results.", "values": {"unscreened_plasma_energy_of_free_electrons_eV": 4.48, "least_unscreened_plasma_energy_over_polarisations_eV": 2.37, "polarisation_of_plasmon_and_onset": "across c", "lowest_plasmon_eV": 13.0, "interband_onset_eV": null, "reflectance_percent": {"450 nm": 27, "550 nm": 36, "633 nm": 63, "650 nm": 66}, "permittivity_at_633_nm": {"ε1": -7.3, "ε2": 6.9}, "dip_in_reflectance": {"wavelength_nm": 460, "reflectance_percent": 26}, "interband_ε2": {"0.5 eV": 30, "0.75 eV": 19, "1 eV": 18, "1.25 eV": 43, "1.5 eV": 24, "2 eV": 6.1, "3 eV": 9.0, "5 eV": 7.2}, "plasmonic_quality_−ε1/ε2_at_633_nm": 1.1, "colour_CIELAB": {"L*": 70, "a*": 17, "b*": 16, "C*": 23}, "sunlight_absorbed_by_an_opaque_piece_percent": 42, "daylight_through_a_10_nm_film_percent": 57, "width_of_hyperbolic_range_eV": 0.25, "absorption_of_a_small_sphere_in_water_um2_per_um3": {"400 to 700 nm": 25, "700 to 1350 nm": 5.5}, "mean_interband_ε2_from_800_to_2500_nm": 26}, "structure": {"cell": {"a": 4.444, "c": 42.676}, "sites": [["Li", "6c", 0, 0, 0.0927], ["Li", "6c", 0, 0, 0.1542], ["Li", "6c", 0, 0, 0.3421], ["Li", "6c", 0, 0, 0.4034], ["Ag", "6c", 0, 0, 0.2805], ["Ag", "6c", 0, 0, 0.4649], ["Ge", "6c", 0, 0, 0.0297], ["Ge", "6c", 0, 0, 0.2166]], "relaxed_in": "r²SCAN", "starting_structure": "a measured one from the Crystallography Open Database"}, "ground_state": {"method": "r²SCAN", "program": "dft", "energy_above_hull_meV_per_atom": 0, "magnetic_order": "none"}, "notes_on_the_results": {"notes": ["The free electrons' plasma energy is 4.48 eV (5.2 across c and 2.4 along c). The plasmon is given for light polarised across c, where the crystal conducts best. That polarisation's ε₁ first rises through zero at 2.20 eV, but with an ε₂ of 3.9 that is too damped to count as a plasmon. With such a loss a zero counts only if its width is under a fifth of its energy, and this one's width is 0.56 eV. The lowest zero that is sharp, or has little loss, is the plasmon at 13.00 eV. By axis, the lowest plasmons are: none under 8 eV (a zero at 2.20 eV is too damped) across c and 2.62 eV (a zero at 0.27 eV is too damped) along c.", "Up to 8 eV, the mean ε₂ of the transitions between bands has local peaks of 45 at 1.3 eV and 14 at 4.0 eV. For light polarised across c, the ε₂ of the transitions between bands is already over 1 at 0.3 eV, the lowest energy that is looked at, so no onset is given. A clear window, in which it stays under 1 just above the plasmon, is looked for only where the plasmon lies under 5 eV.", "At 633 nm, by axis, ε is −4.5 + 4.5i across c and −13 + 12i along c. Depending on the polarisation, it reflects 59% across c and 72% along c, a contrast of 13 points.", "Between 0.5 and 5 eV, a small sphere of it in water absorbs with its most prominent peak at 2.04 eV, where its cross-section for each volume is 41 μm² per μm³ and ε is −2.8 + 3.9i for the polarisation that absorbs most. By 5 eV that cross-section has risen further, to 74. The sphere's plasmon needs ε₁ near −3.5 and a small ε₂.", "From 0.75 eV to 1.00 eV the crystal is hyperbolic: ε₁ is negative for one polarisation and positive for another, and in both larger in size than ε₂. The loss matters least at 0.88 eV, where ε is −26 + 16i across c and 33 + 22i along c. Its lower end is set by the positive ε₁, and just beyond it ε is 19 + 20i along c. Its upper end is set by the negative ε₁, and just beyond it ε is −13 + 14i across c.", "The remaining notes are on the crystal's structure and ground state.", "Only estimates put some other structures of this formula higher, so one may still be lower. They rest partly on a stored DFT result in the DFT code's r²SCAN+rVV10, shifted by a fit to the scale of the DFT code's r²SCAN, and partly on a structure that a learned potential relaxed, and DFT didn't."]}, "run_times": {"this_property": ["r²SCAN single point with independent-particle optics (16 atoms, 256 k-points, 74 empty bands): 82 min on 4 vCPUs (AMD EPYC)."]}}